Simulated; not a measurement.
{"material": "amorphous Ge₃₅Sb₂₆Se₃₉", "nominal_atomic_percent": {"Ge": 35.0, "Sb": 26.0, "Se": 39.0}, "how_its_cells_were_made": "A learned potential (a NEP) cooled 6 melts of about 100 atoms (starting temperature 1200 K) at 0.7 K/ps, under 0.3 GPa, and another, PET-MAD, annealed them. VASP, in r²SCAN+rVV10 without spin, then relaxed each glass's atoms and volume at 0 K. The melts were cooled under a load, which was chosen to bring six trial glasses near their measured densities. So fast a quench leaves more disorder than a real glass has, and the composition may really crystallise or unmix.", "cell": "Number 5 of 6. One cell's values scatter about the glass's.", "atoms_in_the_cell": {"Ge": 35, "Sb": 26, "Se": 39}, "structure": {"method": "A learned potential's quench, last relaxed in r²SCAN+rVV10 by our DFT code.", "cubic_cell_side_angstrom": 14.133, "positions_angstrom": {"Ge": [[6.44, 6.3, 11.88], [2.84, 8.83, 4.51], [3.32, 11.21, 7.37], [0.47, 4.29, 12.76], [1.54, 14.05, 12.99], [6.44, 5.55, 7.21], [7.04, 11.49, 2.1], [13.62, 12.63, 4.05], [11.18, 10.11, 5.83], [12.84, 14.1, 2.21], [12.09, 0.24, 7.25], [12.41, 7.31, 2.73], [0.42, 6.55, 11.8], [5.66, 3.14, 9.78], [6.01, 8.71, 11.85], [4.35, 0.98, 9.84], [14.1, 0.91, 11.32], [0.92, 7.11, 7.98], [10.97, 4.77, 11.34], [11.28, 2.92, 9.79], [3.95, 10.97, 3.71], [2.11, 7.5, 10.2], [12.39, 6.58, 10.64], [1.6, 1.53, 0.87], [9.25, 8.84, 10.58], [10.01, 13.06, 4.17], [0.85, 8.57, 5.95], [8.24, 11.87, 12.98], [9.14, 2.65, 8.48], [2.38, 5.16, 4.99], [1.22, 11.75, 14.0], [13.02, 9.93, 9.57], [8.54, 4.88, 11.86], [12.98, 8.99, 4.52], [11.85, 12.46, 5.69]], "Sb": [[8.07, 13.93, 5.79], [9.7, 5.89, 6.14], [5.94, 5.69, 0.31], [12.03, 3.72, 13.59], [4.33, 5.28, 10.64], [4.59, 3.47, 13.2], [12.51, 2.51, 5.81], [1.9, 10.05, 10.95], [4.29, 11.3, 9.92], [13.49, 3.39, 8.35], [2.27, 4.1, 0.61], [2.93, 0.39, 2.95], [7.58, 0.97, 1.68], [8.48, 4.27, 0.35], [5.41, 3.82, 3.06], [9.52, 11.35, 9.38], [4.46, 7.09, 8.35], [4.02, 13.73, 6.54], [0.39, 8.22, 13.91], [9.19, 6.6, 1.93], [8.65, 9.7, 5.03], [3.84, 9.94, 13.12], [12.59, 6.08, 8.0], [13.93, 13.45, 9.1], [9.63, 10.98, 2.52], [11.58, 1.36, 11.99]], "Se": [[5.84, 13.74, 8.47], [11.97, 12.08, 10.42], [2.95, 7.8, 0.15], [6.41, 13.42, 3.43], [7.26, 5.88, 4.96], [1.2, 14.04, 4.92], [7.65, 2.7, 11.19], [3.77, 6.7, 3.84], [2.51, 0.91, 8.25], [4.5, 9.41, 6.28], [1.22, 2.93, 10.92], [6.3, 12.53, 0.05], [9.8, 0.25, 8.05], [8.45, 6.0, 8.48], [11.1, 8.05, 0.85], [3.46, 3.02, 4.67], [0.97, 10.79, 6.98], [13.71, 2.14, 1.99], [5.09, 1.84, 1.2], [0.3, 6.53, 1.8], [7.61, 2.64, 3.72], [10.66, 0.82, 2.86], [8.14, 9.41, 12.86], [10.23, 12.2, 14.02], [0.11, 5.25, 4.78], [2.53, 5.3, 7.44], [11.21, 9.08, 7.97], [9.98, 3.22, 6.1], [2.89, 12.26, 1.68], [3.91, 0.03, 11.99], [7.97, 12.85, 10.89], [11.07, 5.38, 3.31], [14.03, 10.53, 2.99], [5.97, 3.19, 7.41], [6.11, 9.38, 9.52], [7.47, 11.51, 6.53], [11.67, 8.75, 11.42], [5.64, 9.65, 2.52], [13.18, 13.05, 0.1]]}}, "density": {"method": "The volume that VASP's r²SCAN+rVV10 gave after the learned potential's quench.", "known_error": "It was about 4% under the measured density in 32 chalcogenide glasses and films.", "g_per_cm3": 5.17}, "thermal_conductivity": {"method": "Calculated by the harmonic theory of Allen and Feldman, in r²SCAN+rVV10 without spin, by our plane-wave PAW DFT code. That relaxed the cell's atoms again at its volume, to 0.003 eV/Å, and found its force constants by perturbation theory, at 300 eV and Γ. They were interpolated to 4×4×4 wavevectors, with the long-ranged forces of the Born charges. A mode's diffusivity sums its couplings to the others by the heat flux, and we gave that sum's delta function a Gaussian's standard deviation of 0.4 meV, which is four spacings of the lower half of the modes. The modes have Bose–Einstein statistics, and the structure is frozen at every temperature. Anharmonicity, the long free paths of sound waves, any electrons' heat and a film's interfaces are left out.", "known_error": "It usually reads low, and it failed its check on changes. For about 35 chalcogenide glasses and films at room temperature, it gave a median of about 0.75 of the measured value, and 0.6 to 1.15 for eight in ten. Most bulk selenides read about 0.7, as did Ge₂Sb₂Te₅, the best-measured film, while one laboratory's films and two Te-rich glasses mostly read high. It followed the changes among bulk Ge–Ga–Se glasses, but among like tellurides it did worse than assuming none. Other temperatures are unchecked, and many such glasses soften or crystallise below 600 K.", "at_300_k_w_per_m_k": 0.178, "along_x_y_and_z_at_300_k_w_per_m_k": [0.185, 0.169, 0.182], "by_temperature_w_per_m_k": {"100 K": 0.161, "150 K": 0.171, "200 K": 0.175, "250 K": 0.177, "300 K": 0.178, "400 K": 0.18, "500 K": 0.18, "600 K": 0.18}}, "dielectric_response": {"method": "Perturbation theory in r²SCAN+rVV10 by our DFT code, on one shifted k-point, with the ions' part from the harmonic modes at Γ. One soft mode can dominate that part in a cell.", "known_error": "These weren't checked against measurements, and defect levels in a quenched cell's gap can inflate them. In 99 chalcogenide cells the electronic constant was a median 6% above that of a method in VASP, and the static one 9%. In this cell, the program warned that the k-points may be too few for this response.", "electronic_dielectric_constant": 13.9, "static_dielectric_constant": 23.3, "mean_born_charges_e": {"Ge": 1.4, "Sb": 1.39, "Se": -2.18}}, "run_times": ["r²SCAN+rVV10 relaxation, perturbation theory with a field and Allen–Feldman sums in our DFT code (100 atoms): 1,074 s on 16 vCPUs (AMD EPYC)."]}